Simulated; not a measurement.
{"formula": "Ca2IrPd3Sn4", "space_group": "P-4m2", "property": "plasma frequency and Fermi velocity", "method": {"name": "r²SCAN", "program": "The DFT code and BoltzTraP2 26.3.1", "known_error": "In our tests on 28 metals, its plasma frequencies missed the measured ones by 13% in the median and were mostly too high, most of all in the magnets Fe and FeSn, at 1.7 and 2.6 times the measured."}, "notes": ["BoltzTraP2 interpolated the bands from 594 irreducible k-points. The sums over the Fermi surface are at 300 K, without spin–orbit coupling. The plasma frequency is Drude's, unscreened. All electrons are taken to have one mean free path λ, which isn't calculated. Correlations that make electrons heavier are left out."], "values": {"plasma_frequency_eV": 4.44, "rms_fermi_velocity_1e5_m_per_s": 6.35, "resistivity_times_mean_free_path_1e-16_ohm_m2": 16.6, "lowest_plasma_frequency_eV": 1.77, "highest_plasma_frequency_eV": 5.29, "resistivity_times_mean_free_path_along_best_axis_1e-16_ohm_m2": 11.6, "resistivity_times_mean_free_path_along_worst_axis_1e-16_ohm_m2": 115}, "structure": {"cell": {"a": 4.392, "c": 11.335}, "sites": [["Ca", "2g", 0, 0.5, 0.2456], ["Ir", "1a", 0, 0, 0], ["Pd", "1b", 0.5, 0.5, 0], ["Pd", "2g", 0, 0.5, 0.6406], ["Sn", "1c", 0.5, 0.5, 0.5], ["Sn", "1d", 0, 0, 0.5], ["Sn", "2g", 0, 0.5, 0.8707]], "relaxed_in": "r²SCAN", "starting_structure": "a calculated one from the Alexandria database"}, "ground_state": {"method": "r²SCAN", "program": "dft", "energy_above_hull_meV_per_atom": 36, "magnetic_order": "none"}, "notes_on_the_results": {"notes": ["The plasma frequency is 5.29 eV in the ab plane and 1.77 along c, with a root mean square of 4.44. On their own k-mesh, these sums have 0.41 states per eV and atom at the Fermi level.", "The resistivity times λ is 11.6 × 10⁻¹⁶ Ω m² in the ab plane and 115 along c, with a harmonic mean of 16.6."]}, "run_times": {"this_property": ["r²SCAN single point with band energies (10 atoms, 196 k-points, bands at 45 k-points): 30 s on 4 vCPUs (AMD EPYC).", "r²SCAN single point with band energies, 6 runs (10 atoms, 196 k-points): from 19 s (bands at 243 k-points) to 37 s (bands at 320 k-points) on 16 vCPUs (AMD EPYC), summing to 3.0 min.", "BoltzTraP2, band interpolation and Boltzmann transport, 4 runs (10 atoms, 8 bands): from 6 s (45 irreducible k-points) to 9 s (594 irreducible k-points) on 4 vCPUs (AMD EPYC), summing to 30 s.", "Together these used 52 vCPU-minutes."]}}